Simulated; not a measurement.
{"formula": "LaZn3N3", "space_group": "P6_3/mmc", "property": "lattice thermal conductivity", "of": {"temperature_K": 300}, "method": {"name": "the phonons' Boltzmann equation with three-phonon, four-phonon and isotope scattering, and wave-like tunnelling between branches, on forces from r²SCAN", "program": "The DFT code, phono3py 4.13 and FourPhonon 1.3, with our own scripts for the force constants", "known_error": "In our test of r²SCAN near 300 K on 7 crystals with such strongly damped phonons, it was typically a factor of 1.4 from the measured value, and mostly too low."}, "notes": ["The crystal is taken as perfectly ordered, and any mixing of its elements on one kind of site, as in a solid solution, would usually lower the conductivity, and greatly if their masses differ widely.", "The conductivity is a mean over directions, for the perfect lattice as it is at 0 K, whether or not that survives to this temperature.", "The force constants were fitted to the forces in 56 randomly displaced supercells, with Born charges found by perturbation theory with r²SCAN.", "The strongest bonds set the cubic forces' share, which says little of a loosely held atom.", "The carriers' medians are weighted by the heat that each mode carries, and that of the free path needn't be the product of the other two. These medians follow whichever modes still carry the heat, so more scattering can raise them.", "Branches are counted from the lowest at each wavevector.", "The phonons' mesh has 507 wavevectors, and a listed mode's share of the heat is that of all its equivalent wavevectors together. The modes nearest Γ also stand for the longer waves that the mesh misses, so their shares, and those of the lowest frequencies, depend on the mesh.", "Tunnelling between branches is in the conductivity, and is left out of the shares of the heat and of the medians.", "An element's sites are numbered in the order in which the structure lists them.", "Wavevectors q are in the reciprocal axes of the conventional cell."], "caution": "Some of these results are doubtful; see the notes after them.", "structure": {"cell": {"a": 3.494, "c": 17.623}, "sites": [["La", "2a", 0, 0, 0], ["Zn", "2c", "1/3", "2/3", 0.25], ["Zn", "4f", "1/3", "2/3", 0.6367], ["N", "2d", "1/3", "2/3", 0.75], ["N", "4f", "1/3", "2/3", 0.0876]], "relaxed_in": "r²SCAN", "starting_structure": "a guess, made by putting other elements into a structure that a learned potential had relaxed, and scaling its cell"}, "values": {"conductivity_W_per_m_K": 3.1, "conductivity_by_axis_W_per_m_K": {"a": 3.0, "b": 3.0, "c": 3.5}, "isotopically_pure_conductivity_W_per_m_K": 3.2, "conductivity_in_100_nm_grains_W_per_m_K": 2.5, "conductivity_by_axis_within_one_100_nm_grain_W_per_m_K": {"a": 2.6, "b": 2.6, "c": 2.4}, "frequency_below_which_heat_is_carried_in_100_nm_grains_cm-1": {"50%": 99, "90%": 195}, "percent_of_heat_by_the_lowest_three_branches_in_100_nm_grains": 26, "lattice_thermal_diffusivity_mm2_per_s": 1.2, "isochoric_heat_capacity_MJ_per_m3_K": 2.63, "heat_carriers": {"median_free_path_nm": 8.0, "median_speed_km_per_s": 2.7, "median_lifetime_ps": 3.2, "percent_of_heat_capacity_that_carries_half_the_heat": 1.3}, "frequency_below_which_heat_is_carried_cm-1": {"50%": 79, "90%": 175}, "percent_of_heat_by_frequency_cm-1": {"0 to 50": 36, "50 to 100": 25, "100 to 150": 21, "150 to 200": 11, "200 to 250": 1, "250 to 300": 0, "300 to 350": 1, "over 350": 5}, "percent_of_heat_by_branch": {"1": 9, "2": 15, "3": 7, "4": 4, "5": 17, "6": 3, "7 to 42": 46}, "modes_that_carry_the_most_heat": [{"branch": 5, "at": "q = (0, 0, 1/3)", "equivalent_wavevectors": 2, "frequency_cm-1": 40, "speed_km_per_s": 6.3, "lifetime_ps": 45, "percent_of_heat": 9.0}, {"branch": 5, "at": "q = (1/13, 0, 1/3)", "equivalent_wavevectors": 12, "frequency_cm-1": 60, "speed_km_per_s": 5.2, "lifetime_ps": 6.8, "percent_of_heat": 5.7}, {"branch": 2, "at": "q = (1/13, 0, 0)", "equivalent_wavevectors": 6, "frequency_cm-1": 27, "speed_km_per_s": 3.1, "lifetime_ps": 28, "percent_of_heat": 5.2}, {"branch": 2, "at": "q = (1/13, 0, 1/3)", "equivalent_wavevectors": 12, "frequency_cm-1": 36, "speed_km_per_s": 3.1, "lifetime_ps": 14, "percent_of_heat": 4.2}, {"branch": 3, "at": "q = (1/13, 0, 0)", "equivalent_wavevectors": 6, "frequency_cm-1": 48, "speed_km_per_s": 5.3, "lifetime_ps": 7.4, "percent_of_heat": 3.9}, {"branch": 1, "at": "q = (1/13, 0, 1/3)", "equivalent_wavevectors": 12, "frequency_cm-1": 32, "speed_km_per_s": 2.8, "lifetime_ps": 9.8, "percent_of_heat": 2.4}, {"branch": 1, "at": "q = (0, 0, 1/3)", "equivalent_wavevectors": 2, "frequency_cm-1": 20, "speed_km_per_s": 3.1, "lifetime_ps": 41, "percent_of_heat": 2.0}, {"branch": 2, "at": "q = (0, 0, 1/3)", "equivalent_wavevectors": 2, "frequency_cm-1": 20, "speed_km_per_s": 3.1, "lifetime_ps": 41, "percent_of_heat": 2.0}], "heat_capacity_weighted_anharmonic_linewidth_percent_of_frequency": 4.9, "cubic_forces_at_classical_thermal_displacements_percent_of_harmonic": 18, "four_phonon_percent_of_heat_carrying_phonons_scattering": 10, "tunnelling_percent_of_conductivity": 12}, "ground_state": {"method": "r²SCAN", "program": "dft", "energy_above_hull_meV_per_atom": 14, "magnetic_order": "none"}, "notes_on_the_results": {"notes": ["The conductivity would be 10% higher without four-phonon scattering, and 1% higher in the relaxation-time approximation.", "Our own correction for the longest sound waves, which phono3py's mesh samples poorly, gives 12% of the conductivity.", "The grains' walls are taken to scatter every phonon. The conductivity in grains includes 0.39 W/(m K) of tunnelling, which was calculated again with the walls' scattering added to the modes' widths. The values by axis within one grain include tunnelling.", "Tunnelling isn't calculated again for the mean values without four-phonon scattering and with one isotope of each element, but is held at 0.39 W/(m K).", "By the fitted force constants, the lowest optical mode at Γ is 50 cm⁻¹, moving the atoms mostly perpendicular to c, with 65% of its kinetic energy on La and 27% on Zn (27% on Zn2); and the lowest mode of the waves that double the cell, at A, is 29 cm⁻¹, moving the atoms mostly perpendicular to c, with 50% of its kinetic energy on Zn (33% on Zn2 and 16% on Zn1), 40% on La and 10% on N. Under 40 cm⁻¹ the fit can be off by tens of cm⁻¹, and can hide a weak instability. A mode can be low because its atoms are heavy, so these shares needn't show which atom is held most loosely.", "At 300 K its phonons are strongly damped. Heat then also shifts their frequencies, which is left out, and can change the value by a third or more.", "A separate calculation of its harmonic spectrum, by frozen waves, found no imaginary mode at its own wavevectors.", "The remaining notes are on the crystal's structure and ground state.", "At its size, the gap in r²SCAN is typically 20 to 40% too narrow, by our tests, and can be under half the real one."]}, "run_times": {"this_property": ["Drawing of randomly displaced supercells: 2 s on 4 vCPUs (AMD EPYC).", "r²SCAN single point, 50 runs: from 10 s (70 atoms, 6 k-points) to 35 s (70 atoms, 24 k-points) on 16 vCPUs (AMD EPYC), summing to 13 min.", "r²SCAN single point, 10 runs (42 atoms): from 19 s (9 k-points) to 25 s (10 k-points) on 4 vCPUs (AMD EPYC), summing to 3.6 min.", "r²SCAN DFPT permittivity and Born charges with their ground state (14 atoms, 162 k-points, 588-point k-mesh for the density and further k-points of its own for the field's response): 58 s on 16 vCPUs (AMD EPYC).", "phono3py and FourPhonon, phonon Boltzmann transport with three-phonon scattering and randomly sampled four-phonon processes, after a fit of force constants to given forces (14 atoms, 507 three-phonon q-points): 2.6 min on 16 vCPUs (AMD EPYC).", "Together these used 4.7 vCPU-hours."]}}